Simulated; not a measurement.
{"formula": "Hf3Te4", "space_group": "P6_3/m", "property": "band gap", "method": {"name": "HSE06, without phonons or spin–orbit coupling, but for the values that name the coupling", "program": "our DFT code", "known_error": "In our tests HSE06 closed several narrow gaps, of up to 0.3 eV, and an optical one of 0.75 eV. A zero can also be false where the real crystal has a lower symmetry."}, "notes": ["The calculation keeps the crystal's symmetry, so it could miss a gap that needs orbitals or charges to order, or atoms to pair."], "values": {"band_gap_eV": 0.0, "band_gap_with_spin_orbit_eV": 0.0}, "structure": {"cell": {"a": 10.884, "c": 3.923}, "sites": [["Hf", "6h", 0.4911, 0.1234, 0.25], ["Te", "2c", "1/3", "2/3", 0.25], ["Te", "6h", 0.3406, 0.2869, 0.25]], "relaxed_in": "r²SCAN+rVV10", "starting_structure": "a calculated one from the Open Quantum Materials Database"}, "ground_state": {"method": "r²SCAN+rVV10", "program": "our DFT code", "energy_above_hull_meV_per_atom": 15, "band_gap_eV": 0.0, "band_gap_with_spin_orbit_eV": 0.0, "magnetic_order": "none"}, "notes_on_the_results": {"notes": ["When HSE06 is made self-consistent with spin–orbit coupling, there is still no gap.", "The remaining notes are on the crystal's structure and ground state.", "An estimate puts this formula's other structure higher. It rests on a stored DFT result in VASP's r²SCAN+rVV10, shifted by a fit to the scale of our DFT code's r²SCAN+rVV10. Only the shift depends on a structure that a learned potential relaxed."]}, "run_times": {"this_property": ["Our DFT code, HSE06 single point with band energies (14 atoms, 63 k-points, bands at 5 k-points): 39 s on 32 vCPUs (AMD EPYC).", "Our DFT code, r²SCAN+SOC single point with band energies (14 atoms, 81 k-points, with a search for the band edges over many further k-points): 47 s on 16 vCPUs (AMD EPYC).", "Our DFT code, HSE06+SOC single point with band energies (14 atoms, 63 k-points, bands at 2 k-points): 36 min on 8 vCPUs (Intel Xeon).", "Our DFT code, r²SCAN single point (14 atoms, 54 k-points): 19 s on 4 vCPUs (Intel Xeon 6975P-C).", "Our DFT code, r²SCAN single point (14 atoms, 325 k-points): 13 s on 16 vCPUs (AMD EPYC).", "Our DFT code, r²SCAN single point with band energies (14 atoms, 160 k-points, bands at 86 k-points): 20 s on 16 vCPUs (AMD EPYC).", "Together these used 5.6 vCPU-hours."]}}